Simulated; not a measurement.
{"material": "amorphous Ti₀.₈Nd₀.₂O₁.₉ on GaP", "family": "amorphous insulators on silicon, germanium and other cubic channels", "design": {"channel": "GaP", "host": "Ti", "guest": "Nd", "share": 0.2, "nitrogen": 0}, "what": "one periodic stack of amorphous Ti₀.₈Nd₀.₂O₁.₉ and GaP(001), with two interfaces", "formula": "Ga48Nd8Ti32O88P40", "method": "A stack is periodic, with two abrupt interfaces on GaP(001), and has no native oxide, interlayer, hydrogen or fixed charge. Both of the channel's faces end in Ga. The insulator has just enough extra anions to take the electrons of the faces' cut bonds. The insulator was melted and quenched between the faces by the learned potential PET-MAD, with every mass set to 25 u, under restraints that keep the channel whole, its back bonds free of anions, the anions apart and the film unpolarised. Then r²SCAN relaxed it for up to about eight steps at one k-point, with the channel's inner planes held, and lined up the two sides by the potentials at their atoms. The insulator's edges are medians over 6 cells of the glass alone, which PET-MAD quenched and r²SCAN relaxed. They are from PBE0 with 1/ε∞ of exact exchange, in one snapshot of PET-MAD's zero-point and 300 K vibrations. The channel's edges are HSE06's at r²SCAN's lattice, with the valence edge raised as spin–orbit coupling raises r²SCAN's. The code is our DFT code, but for the channel's lattice and spin–orbit shift and the glass's ε∞, which are VASP's.", "check_against_measurements": {"summary": "This method failed its check, against internal photoemission from one group on 12 channels and photoemission from seven groups on silicon. Between channels, a change in the insulator's conduction edge over the channel's valence edge was 0.68 eV off (root mean square), where 0.5 was allowed and predicting no change gives 0.70. A change of insulator was 0.69 eV off for electrons, against 0.64, and 0.87 for holes, against 0.92. Without silica, both were about twice as far off as predicting no change. Against internal photoemission, the conduction edges of insulators other than silica lay 0.5 eV too low on silicon, on average, and 0.5 eV too high on germanium. Barriers for holes were 0.7 eV too high on average, and Al₂O₃'s and HfO₂'s on silicon 0.9 to 2.3 eV too high. Nine of the alloy channels weren't compared, SiGe among them. The channel's gap, which the barrier for electrons subtracts, is unchecked, as are the density, the permittivity and the bonds.", "properties": {}}, "known_limit": "Where our DFT code holds a lanthanide's 4f shell in the core, it uses pslibrary's PAW files with an added f projector. That projector was set by agreement with VASP, so a repeat in VASP isn't wholly independent.", "caveats": ["The potential feels no long-range field, and it sets where the ions near the interface end up, and so the interface's dipole. Melting eight pairs again in r²SCAN moved their mean barriers by up to 0.7 eV, and the standard errors leave that out.", "A stack has a gap if r²SCAN gives it over 0.3 eV at its one k-point. The others are averaged in, and the mean is unsound if they are the majority.", "The learned potential treated Nd as La. DFT has Nd with its 4f shell in the core, so the edges leave out any 4f levels.", "By our own rule, a cell is partly crystallised if its cations' strongest Bragg peak is over half a perfect crystal's. Glassy ones have 0.15 to 0.4 of it, and some lie between.", "The hybrid's gaps of these glasses can miss those of real films by about 2 eV either way. Silica's is 9.9 eV against a measured 8.9 (Afanas'ev and Stesmans, 2000)."], "this_stack": {"electron_barrier_ev": 0.498, "hole_barrier_ev": 2.035, "r2scan_gap_at_one_k_point_ev": 1.783}, "mean_of_all_stacks": {"electron_barrier_ev": 0.307, "hole_barrier_ev": 2.226, "percent_with_a_gap": 100.0}, "partly_crystallised": false, "strongest_bragg_peak_of_the_cations": 0.309, "mean_atom_of_the_channel_faces": {"bonds_to_insulator_anions": 2.062, "bonds_to_insulator_cations": 0.188, "bonds_along_the_face": 0.0, "share_with_under_four_bonds": 0.0}, "largest_force_left_ev_angstrom": 0.154, "quench_ps": 13.8, "structure_from_learned_potential": {"lattice_angstrom": [[10.9, 0.0, 0.0], [0.0, 10.9, 0.0], [0.0, 0.0, 30.693]], "sites_fractional": [["Ga", 0.9898, 0.9868, 0.4493], ["Ga", 0.2728, 0.2552, 0.4438], ["Ga", 0.9987, 0.4931, 0.4339], ["Ga", 0.2481, 0.7841, 0.4428], ["Ga", 0.4871, 0.9876, 0.4448], ["Ga", 0.7701, 0.2829, 0.4515], ["Ga", 0.4802, 0.4977, 0.444], ["Ga", 0.765, 0.7661, 0.4383], ["P", 0.1277, 0.3596, 0.3971], ["P", 0.3856, 0.128, 0.3987], ["P", 0.1163, 0.8868, 0.3969], ["P", 0.3682, 0.6375, 0.4013], ["P", 0.6226, 0.3784, 0.4041], ["P", 0.872, 0.1301, 0.4068], ["P", 0.6191, 0.8736, 0.3989], ["P", 0.8755, 0.6284, 0.3959], ["Ga", 0.9952, 0.2418, 0.3557], ["Ga", 0.2519, 0.0053, 0.3552], ["Ga", 0.0018, 0.753, 0.3536], ["Ga", 0.2484, 0.5005, 0.3563], ["Ga", 0.5055, 0.2544, 0.3552], ["Ga", 0.7497, 0.0044, 0.3577], ["Ga", 0.4985, 0.7483, 0.3546], ["Ga", 0.7465, 0.4996, 0.3556], ["P", 0.125, 0.125, 0.3107], ["P", 0.375, 0.375, 0.3107], ["P", 0.125, 0.625, 0.3107], ["P", 0.375, 0.875, 0.3107], ["P", 0.625, 0.125, 0.3107], ["P", 0.875, 0.375, 0.3107], ["P", 0.625, 0.625, 0.3107], ["P", 0.875, 0.875, 0.3107], ["Ga", 0.0, 0.0, 0.2663], ["Ga", 0.25, 0.25, 0.2663], ["Ga", 0.0, 0.5, 0.2663], ["Ga", 0.25, 0.75, 0.2663], ["Ga", 0.5, 0.0, 0.2663], ["Ga", 0.75, 0.25, 0.2663], ["Ga", 0.5, 0.5, 0.2663], ["Ga", 0.75, 0.75, 0.2663], ["P", 0.125, 0.375, 0.222], ["P", 0.375, 0.125, 0.222], ["P", 0.125, 0.875, 0.222], ["P", 0.375, 0.625, 0.222], ["P", 0.625, 0.375, 0.222], ["P", 0.875, 0.125, 0.222], ["P", 0.625, 0.875, 0.222], ["P", 0.875, 0.625, 0.222], ["Ga", 0.0, 0.25, 0.1776], ["Ga", 0.25, 0.0, 0.1776], ["Ga", 0.0, 0.75, 0.1776], ["Ga", 0.25, 0.5, 0.1776], ["Ga", 0.5, 0.25, 0.1776], ["Ga", 0.75, 0.0, 0.1776], ["Ga", 0.5, 0.75, 0.1776], ["Ga", 0.75, 0.5, 0.1776], ["P", 0.125, 0.125, 0.1332], ["P", 0.375, 0.375, 0.1332], ["P", 0.125, 0.625, 0.1332], ["P", 0.375, 0.875, 0.1332], ["P", 0.625, 0.125, 0.1332], ["P", 0.875, 0.375, 0.1332], ["P", 0.625, 0.625, 0.1332], ["P", 0.875, 0.875, 0.1332], ["Ga", 0.9992, 0.0036, 0.0886], ["Ga", 0.2503, 0.2458, 0.0891], ["Ga", 0.0081, 0.493, 0.0881], ["Ga", 0.2495, 0.747, 0.0878], ["Ga", 0.506, 0.9961, 0.0902], ["Ga", 0.7481, 0.2508, 0.0881], ["Ga", 0.4999, 0.5019, 0.0874], ["Ga", 0.7478, 0.7497, 0.0892], ["P", 0.1375, 0.3719, 0.0447], ["P", 0.3813, 0.1167, 0.0469], ["P", 0.1279, 0.8801, 0.044], ["P", 0.3746, 0.6207, 0.0413], ["P", 0.6265, 0.3788, 0.0393], ["P", 0.8704, 0.1266, 0.0434], ["P", 0.6252, 0.8744, 0.0435], ["P", 0.8741, 0.623, 0.0465], ["Ga", 0.9921, 0.2652, 0.0031], ["Ga", 0.275, 0.9837, 0.9989], ["Ga", 0.9787, 0.7705, 0.0062], ["Ga", 0.2816, 0.4868, 0.9888], ["Ga", 0.4827, 0.2577, 0.0027], ["Ga", 0.7602, 0.9881, 0.9992], ["Ga", 0.484, 0.7661, 0.9999], ["Ga", 0.7694, 0.492, 0.9969], ["Ti", 0.6178, 0.116, 0.9052], ["Nd", 0.9964, 0.5614, 0.8121], ["O", 0.7516, 0.3395, 0.7082], ["O", 0.1725, 0.4155, 0.8186], ["O", 0.5647, 0.5211, 0.8848], ["O", 0.6244, 0.0245, 0.5804], ["O", 0.7282, 0.2323, 0.8879], ["O", 0.6027, 0.6523, 0.6393], ["O", 0.8735, 0.8784, 0.9755], ["O", 0.7056, 0.8867, 0.6548], ["Ti", 0.8849, 0.0129, 0.7788], ["Ti", 0.0943, 0.0677, 0.9198], ["O", 0.9912, 0.2258, 0.5555], ["Ti", 0.0583, 0.8757, 0.8305], ["O", 0.5225, 0.7462, 0.7139], ["O", 0.9365, 0.4711, 0.7513], ["Ti", 0.3143, 0.0652, 0.8373], ["O", 0.3479, 0.3341, 0.9763], ["O", 0.0315, 0.7524, 0.8714], ["O", 0.9711, 0.9843, 0.8838], ["O", 0.0655, 0.0209, 0.5013], ["Nd", 0.3507, 0.0608, 0.7252], ["O", 0.7885, 0.466, 0.8398], ["O", 0.4361, 0.2789, 0.7402], ["O", 0.7945, 0.9932, 0.7314], ["O", 0.139, 0.0204, 0.7014], ["O", 0.5966, 0.5732, 0.7815], ["Ti", 0.6629, 0.8646, 0.7175], ["O", 0.276, 0.1852, 0.7965], ["O", 0.4322, 0.4231, 0.8247], ["O", 0.5248, 0.5625, 0.4958], ["Ti", 0.9988, 0.0519, 0.5649], ["O", 0.0524, 0.9884, 0.7791], ["O", 0.7708, 0.7336, 0.7137], ["O", 0.8368, 0.0096, 0.5356], ["O", 0.8659, 0.8829, 0.816], ["O", 0.1071, 0.9122, 0.9437], ["Nd", 0.8862, 0.4267, 0.5408], ["O", 0.1983, 0.467, 0.6571], ["O", 0.4024, 0.9784, 0.8003], ["O", 0.7149, 0.5239, 0.5577], ["Ti", 0.3696, 0.8171, 0.5833], ["O", 0.6354, 0.858, 0.7824], ["O", 0.2577, 0.4356, 0.7425], ["O", 0.1327, 0.586, 0.4569], ["O", 0.0627, 0.61, 0.5959], ["Ti", 0.1633, 0.249, 0.5434], ["O", 0.1704, 0.8048, 0.4966], ["O", 0.82, 0.1565, 0.797], ["Ti", 0.621, 0.8725, 0.6053], ["O", 0.0367, 0.4789, 0.8886], ["O", 0.2093, 0.9279, 0.8549], ["O", 0.5744, 0.7135, 0.9523], ["Ti", 0.2178, 0.4956, 0.4948], ["O", 0.2896, 0.3669, 0.8945], ["O", 0.688, 0.0414, 0.9493], ["O", 0.1004, 0.386, 0.5057], ["O", 0.7163, 0.727, 0.4942], ["Ti", 0.9349, 0.8431, 0.916], ["Ti", 0.1027, 0.1444, 0.6651], ["Nd", 0.6669, 0.548, 0.7084], ["O", 0.6477, 0.3127, 0.8058], ["O", 0.5142, 0.7542, 0.5608], ["Nd", 0.4405, 0.7584, 0.7887], ["O", 0.8673, 0.5221, 0.6647], ["O", 0.876, 0.413, 0.4659], ["O", 0.3284, 0.6558, 0.617], ["Ti", 0.2388, 0.9665, 0.5203], ["O", 0.0437, 0.7795, 0.6937], ["O", 0.2835, 0.8429, 0.7364], ["Ti", 0.8525, 0.8184, 0.5283], ["O", 0.426, 0.1264, 0.878], ["O", 0.6419, 0.0016, 0.8611], ["O", 0.453, 0.8561, 0.6335], ["O", 0.5891, 0.7428, 0.857], ["O", 0.2536, 0.1801, 0.4968], ["O", 0.8765, 0.8694, 0.4663], ["O", 0.7879, 0.7848, 0.8936], ["Ti", 0.6611, 0.6598, 0.9097], ["Ti", 0.3402, 0.221, 0.923], ["O", 0.9715, 0.2856, 0.8464], ["O", 0.3464, 0.5727, 0.9369], ["Ti", 0.9089, 0.3961, 0.7004], ["Nd", 0.6552, 0.181, 0.7434], ["Ti", 0.3129, 0.3919, 0.69], ["O", 0.1246, 0.5112, 0.9679], ["O", 0.7469, 0.7848, 0.5753], ["Ti", 0.6895, 0.0888, 0.5293], ["O", 0.4404, 0.5085, 0.6814], ["O", 0.0045, 0.6997, 0.9502], ["Ti", 0.614, 0.4683, 0.8246], ["O", 0.1847, 0.1698, 0.8796], ["O", 0.9805, 0.8561, 0.5682], ["Ti", 0.1233, 0.3371, 0.8649], ["O", 0.344, 0.405, 0.4655], ["O", 0.2602, 0.2232, 0.6728], ["O", 0.1754, 0.0881, 0.5672], ["O", 0.343, 0.9198, 0.4657], ["Ti", 0.6215, 0.6396, 0.5337], ["O", 0.2563, 0.096, 0.9525], ["O", 0.5982, 0.0371, 0.4857], ["O", 0.0003, 0.0662, 0.6238], ["Ti", 0.2103, 0.5336, 0.6027], ["Ti", 0.8041, 0.2895, 0.8396], ["Ti", 0.4588, 0.6775, 0.66], ["Ti", 0.1209, 0.8612, 0.7339], ["Ti", 0.0955, 0.7269, 0.5461], ["O", 0.0892, 0.7591, 0.7883], ["Ti", 0.3356, 0.3426, 0.7842], ["O", 0.9043, 0.3965, 0.9774], ["O", 0.7814, 0.5665, 0.9417], ["O", 0.9471, 0.6734, 0.5215], ["Ti", 0.6967, 0.8609, 0.8392], ["O", 0.3292, 0.6463, 0.8553], ["O", 0.5511, 0.0122, 0.7148], ["Nd", 0.891, 0.735, 0.6461], ["O", 0.2302, 0.3729, 0.576], ["O", 0.0189, 0.1745, 0.953], ["O", 0.3609, 0.8568, 0.9725], ["O", 0.203, 0.8437, 0.5733], ["Nd", 0.233, 0.7527, 0.9161], ["O", 0.0038, 0.2568, 0.6884], ["O", 0.3819, 0.9581, 0.5493], ["O", 0.2342, 0.6028, 0.54], ["Ti", 0.9832, 0.5242, 0.9421], ["O", 0.5064, 0.2031, 0.9453], ["O", 0.7363, 0.2466, 0.5106], ["Ti", 0.3888, 0.5137, 0.8822]]}, "structure_after_r2scan": {"lattice_angstrom": [[10.9, 0.0, 0.0], [0.0, 10.9, 0.0], [0.0, 0.0, 30.693]], "sites_fractional": [["Ga", 0.9992, 0.9868, 0.4502], ["Ga", 0.2774, 0.2615, 0.4423], ["Ga", 0.0016, 0.4966, 0.4329], ["Ga", 0.2508, 0.7801, 0.4439], ["Ga", 0.4915, 0.9871, 0.4463], ["Ga", 0.7752, 0.2812, 0.4497], ["Ga", 0.4862, 0.4989, 0.4431], ["Ga", 0.7714, 0.7688, 0.4405], ["P", 0.1298, 0.3618, 0.3966], ["P", 0.3887, 0.1275, 0.3994], ["P", 0.1209, 0.8843, 0.3974], ["P", 0.3724, 0.6381, 0.4012], ["P", 0.6257, 0.377, 0.4034], ["P", 0.877, 0.1279, 0.4068], ["P", 0.6231, 0.8731, 0.4002], ["P", 0.8755, 0.6304, 0.396], ["Ga", 0.9966, 0.2429, 0.3555], ["Ga", 0.2536, 0.0054, 0.3556], ["Ga", 0.0029, 0.7542, 0.3536], ["Ga", 0.2512, 0.5024, 0.3562], ["Ga", 0.5061, 0.2539, 0.355], ["Ga", 0.7511, 0.0041, 0.3579], ["Ga", 0.5011, 0.7504, 0.3548], ["Ga", 0.7478, 0.5002, 0.3555], ["P", 0.125, 0.125, 0.3107], ["P", 0.375, 0.375, 0.3107], ["P", 0.125, 0.625, 0.3107], ["P", 0.375, 0.875, 0.3107], ["P", 0.625, 0.125, 0.3107], ["P", 0.875, 0.375, 0.3107], ["P", 0.625, 0.625, 0.3107], ["P", 0.875, 0.875, 0.3107], ["Ga", 0.0, 0.0, 0.2663], ["Ga", 0.25, 0.25, 0.2663], ["Ga", 0.0, 0.5, 0.2663], ["Ga", 0.25, 0.75, 0.2663], ["Ga", 0.5, 0.0, 0.2663], ["Ga", 0.75, 0.25, 0.2663], ["Ga", 0.5, 0.5, 0.2663], ["Ga", 0.75, 0.75, 0.2663], ["P", 0.125, 0.375, 0.222], ["P", 0.375, 0.125, 0.222], ["P", 0.125, 0.875, 0.222], ["P", 0.375, 0.625, 0.222], ["P", 0.625, 0.375, 0.222], ["P", 0.875, 0.125, 0.222], ["P", 0.625, 0.875, 0.222], ["P", 0.875, 0.625, 0.222], ["Ga", 0.0, 0.25, 0.1776], ["Ga", 0.25, 0.0, 0.1776], ["Ga", 0.0, 0.75, 0.1776], ["Ga", 0.25, 0.5, 0.1776], ["Ga", 0.5, 0.25, 0.1776], ["Ga", 0.75, 0.0, 0.1776], ["Ga", 0.5, 0.75, 0.1776], ["Ga", 0.75, 0.5, 0.1776], ["P", 0.125, 0.125, 0.1332], ["P", 0.375, 0.375, 0.1332], ["P", 0.125, 0.625, 0.1332], ["P", 0.375, 0.875, 0.1332], ["P", 0.625, 0.125, 0.1332], ["P", 0.875, 0.375, 0.1332], ["P", 0.625, 0.625, 0.1332], ["P", 0.875, 0.875, 0.1332], ["Ga", 0.9985, 0.004, 0.0886], ["Ga", 0.2498, 0.246, 0.089], ["Ga", 0.0064, 0.494, 0.0884], ["Ga", 0.2492, 0.7478, 0.0881], ["Ga", 0.5043, 0.9971, 0.09], ["Ga", 0.7482, 0.2506, 0.0878], ["Ga", 0.4992, 0.5024, 0.0874], ["Ga", 0.7463, 0.7502, 0.0891], ["P", 0.134, 0.3713, 0.0445], ["P", 0.3781, 0.1157, 0.0464], ["P", 0.1267, 0.8797, 0.0443], ["P", 0.3711, 0.6205, 0.0414], ["P", 0.6256, 0.3791, 0.0397], ["P", 0.8702, 0.1256, 0.0427], ["P", 0.621, 0.8732, 0.0432], ["P", 0.8721, 0.6221, 0.0466], ["Ga", 0.9886, 0.2662, 0.0018], ["Ga", 0.2704, 0.9821, 0.9981], ["Ga", 0.9788, 0.7681, 0.0066], ["Ga", 0.2732, 0.4842, 0.9902], ["Ga", 0.4807, 0.2584, 0.0034], ["Ga", 0.7574, 0.9857, 0.9993], ["Ga", 0.4771, 0.7661, 0.9992], ["Ga", 0.7669, 0.493, 0.9967], ["Ti", 0.6122, 0.1157, 0.9061], ["Nd", 0.0016, 0.5598, 0.8145], ["O", 0.7483, 0.337, 0.7098], ["O", 0.1616, 0.4018, 0.8177], ["O", 0.5571, 0.5204, 0.8866], ["O", 0.6393, 0.0248, 0.581], ["O", 0.7169, 0.2369, 0.8889], ["O", 0.6275, 0.6443, 0.6451], ["O", 0.8708, 0.8741, 0.9761], ["O", 0.7111, 0.8865, 0.6579], ["Ti", 0.8832, 0.0155, 0.7804], ["Ti", 0.09, 0.0676, 0.9189], ["O", 0.0033, 0.2209, 0.555], ["Ti", 0.0527, 0.8708, 0.8312], ["O", 0.5245, 0.7413, 0.7161], ["O", 0.9215, 0.4681, 0.7566], ["Ti", 0.313, 0.0578, 0.84], ["O", 0.3469, 0.3355, 0.9762], ["O", 0.0257, 0.7477, 0.8722], ["O", 0.9657, 0.982, 0.8845], ["O", 0.0835, 0.0211, 0.5003], ["Nd", 0.3498, 0.0566, 0.7315], ["O", 0.7837, 0.4654, 0.8417], ["O", 0.4385, 0.2755, 0.7426], ["O", 0.7921, 0.997, 0.7333], ["O", 0.1449, 0.0188, 0.7055], ["O", 0.5895, 0.572, 0.7847], ["Ti", 0.6622, 0.8668, 0.7197], ["O", 0.2791, 0.1737, 0.7968], ["O", 0.4261, 0.4182, 0.8268], ["O", 0.5396, 0.5579, 0.4946], ["Ti", 0.0168, 0.0495, 0.5661], ["O", 0.0505, 0.9847, 0.7808], ["O", 0.7727, 0.7343, 0.7179], ["O", 0.851, 0.0093, 0.5354], ["O", 0.8631, 0.8843, 0.8171], ["O", 0.1014, 0.9132, 0.9442], ["Nd", 0.8938, 0.4054, 0.5374], ["O", 0.2269, 0.4593, 0.6581], ["O", 0.4022, 0.9668, 0.8047], ["O", 0.7327, 0.5204, 0.5578], ["Ti", 0.3893, 0.8077, 0.5838], ["O", 0.6354, 0.8536, 0.7839], ["O", 0.2663, 0.4355, 0.7445], ["O", 0.1334, 0.5879, 0.4574], ["O", 0.0856, 0.6079, 0.6], ["Ti", 0.1772, 0.2463, 0.5432], ["O", 0.182, 0.7972, 0.4995], ["O", 0.8169, 0.1597, 0.7978], ["Ti", 0.6372, 0.8736, 0.6057], ["O", 0.0329, 0.4815, 0.8866], ["O", 0.2031, 0.9236, 0.8573], ["O", 0.5709, 0.7118, 0.953], ["Ti", 0.2212, 0.4975, 0.4944], ["O", 0.2827, 0.3671, 0.8952], ["O", 0.6854, 0.041, 0.9496], ["O", 0.1051, 0.3892, 0.5088], ["O", 0.7293, 0.7301, 0.4973], ["Ti", 0.9326, 0.8422, 0.9174], ["Ti", 0.1128, 0.147, 0.6702], ["Nd", 0.6735, 0.547, 0.7149], ["O", 0.6423, 0.312, 0.8065], ["O", 0.5407, 0.748, 0.5638], ["Nd", 0.4442, 0.7545, 0.7902], ["O", 0.8718, 0.5204, 0.6701], ["O", 0.8817, 0.4111, 0.4642], ["O", 0.3555, 0.6421, 0.6165], ["Ti", 0.2488, 0.9511, 0.5222], ["O", 0.0436, 0.7823, 0.6939], ["O", 0.2844, 0.8396, 0.7404], ["Ti", 0.8692, 0.817, 0.53], ["O", 0.4241, 0.1242, 0.8795], ["O", 0.6397, 0.0034, 0.8611], ["O", 0.4697, 0.8483, 0.6342], ["O", 0.5833, 0.7436, 0.8583], ["O", 0.2659, 0.1945, 0.4965], ["O", 0.8898, 0.866, 0.4677], ["O", 0.784, 0.7849, 0.8942], ["Ti", 0.6577, 0.6601, 0.9101], ["Ti", 0.3371, 0.2218, 0.9241], ["O", 0.9637, 0.2752, 0.8528], ["O", 0.3353, 0.5761, 0.9379], ["Ti", 0.9071, 0.3923, 0.7052], ["Nd", 0.6547, 0.1817, 0.7455], ["Ti", 0.3346, 0.3856, 0.6944], ["O", 0.1189, 0.4975, 0.9654], ["O", 0.7714, 0.7901, 0.5803], ["Ti", 0.7031, 0.0864, 0.529], ["O", 0.4623, 0.5024, 0.6866], ["O", 0.0099, 0.6977, 0.951], ["Ti", 0.6087, 0.465, 0.8273], ["O", 0.1835, 0.1671, 0.879], ["O", 0.0019, 0.8614, 0.5675], ["Ti", 0.1166, 0.3322, 0.8666], ["O", 0.3476, 0.4111, 0.4638], ["O", 0.2705, 0.2165, 0.6782], ["O", 0.1906, 0.0803, 0.5659], ["O", 0.3469, 0.9171, 0.4661], ["Ti", 0.6363, 0.6305, 0.5334], ["O", 0.2523, 0.0962, 0.9525], ["O", 0.609, 0.0354, 0.4861], ["O", 0.0233, 0.0747, 0.6251], ["Ti", 0.2313, 0.5244, 0.6036], ["Ti", 0.7988, 0.2903, 0.8417], ["Ti", 0.4787, 0.6695, 0.6615], ["Ti", 0.1214, 0.858, 0.7353], ["Ti", 0.1073, 0.7198, 0.5515], ["O", 0.0827, 0.7526, 0.7893], ["Ti", 0.3327, 0.3371, 0.7867], ["O", 0.8988, 0.396, 0.9766], ["O", 0.7796, 0.5688, 0.9416], ["O", 0.9598, 0.6706, 0.526], ["Ti", 0.6932, 0.8607, 0.8412], ["O", 0.3239, 0.6473, 0.8553], ["O", 0.5495, 0.0103, 0.7188], ["Nd", 0.8803, 0.7265, 0.6515], ["O", 0.2459, 0.3649, 0.5772], ["O", 0.0178, 0.1802, 0.9507], ["O", 0.3523, 0.8529, 0.9709], ["O", 0.2221, 0.8345, 0.5764], ["Nd", 0.2256, 0.7543, 0.916], ["O", 0.011, 0.2595, 0.6933], ["O", 0.399, 0.9447, 0.5486], ["O", 0.247, 0.5968, 0.5409], ["Ti", 0.9786, 0.5232, 0.9411], ["O", 0.5028, 0.2032, 0.9462], ["O", 0.7495, 0.2453, 0.51], ["Ti", 0.3812, 0.5163, 0.8842]]}, "definitions": "The barrier for holes is the channel's valence edge less the insulator's, and that for electrons is the insulator's conduction edge less the channel's. By our own rule, the glass's valence edge passes over one filled level for every 20 anions, which in oxides usually puts it 0.2 to 0.7 eV under the highest, and with nitrogen can put it further. Its conduction edge passes over up to as many empty levels that are spread over fewer than ten atoms.", "run_times": ["r²SCAN and HSE06 on the channel's crystal in our DFT code (8 atoms): 15 s on 16 vCPUs (AMD EPYC).", "melt, quench and vibrations of the glass with PET-MAD, 6 runs (116 atoms): 944 to 1,471 s each on 4 vCPUs (Intel Xeon).", "r²SCAN relaxation of the glass in our DFT code, 6 runs (116 atoms): 334 to 1,720 s each on 16 vCPUs (AMD EPYC, Intel Xeon).", "levels of the glass in our DFT code, once with HSE06 and twice with dielectric-dependent PBE0, 6 runs (116 atoms): 330 to 519 s each on 16 vCPUs (AMD EPYC).", "melt and quench of the insulator on the channel with PET-MAD, 10 runs (216 atoms): 492 to 1,669 s each on 16 vCPUs (AMD EPYC, Intel Xeon).", "r²SCAN relaxation of the stack in our DFT code, 10 runs (216 atoms): 190 to 323 s each on 16 vCPUs (AMD EPYC, Intel Xeon)."]}